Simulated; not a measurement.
{"formula": "PdSn4As2", "space_group": "C2/m", "property": "Bader charges", "method": {"name": "r²SCAN+rVV10, with Bader's analysis of the density", "program": "our DFT code", "known_error": "In our tests on over 100 crystals, our DFT code's and VASP's mean charges of an element differed by 0.01 e in the median, and by about 0.3 e at most, in perchlorates, where our DFT code's match a calculation with all the electrons."}, "notes": ["Sites are numbered by element in the order of the structure's list, and are given only where an element's atoms differ by 0.05 e or more.", "A Bader charge is not an oxidation state: in a salt it's usually smaller, and in an alloy it also counts how the atoms share the space.", "Our own script averages the atoms' charges, and gives any maximum of the density on a bond between two like atoms of a non-metal or metalloid to those atoms.", "Electrons between the atoms, as in an electride, count as an atom's unless the density has a maximum there.", "The values leave out spin–orbit coupling."], "structure": {"cell": {"a": 12.456, "b": 3.957, "c": 7.568, "beta": 109.31}, "sites": [["Pd", "2a", 0, 0, 0], ["Sn", "4i", 0.1225, 0, 0.3535], ["Sn", "4i", 0.3574, 0, 0.0482], ["As", "4i", 0.3493, 0, 0.4022]], "relaxed_in": "r²SCAN+rVV10", "starting_structure": "a calculated one from the Alexandria database"}, "values": {"mean_charges_e": {"Pd": -0.75, "Sn": 0.57, "As": -0.77}, "charges_of_unlike_sites_e": {"Sn1": 0.71, "Sn2": 0.44}, "mean_basin_volumes_Å3": {"Pd": 22.1, "Sn": 24.6, "As": 27.8}}, "ground_state": {"method": "r²SCAN+rVV10", "program": "our DFT code", "energy_above_hull_meV_per_atom": 70, "magnetic_order": "none"}, "notes_on_the_results": {"notes": ["The remaining notes are on the crystal's structure and ground state.", "The crystal's relaxation began in space group P-1 with 7 atoms in the primitive cell, and ended within 0.03 Å of the higher symmetry of space group C2/m."]}, "run_times": {"this_property": ["Our DFT code, r²SCAN+rVV10 single point with Bader charges (7 atoms, 528 k-points): 12 s on 16 vCPUs (AMD EPYC)."]}}